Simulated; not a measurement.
{"formula": "C20H40Cl2CoN8O6", "space_group": "P-1", "property": "Bader charges", "method": {"name": "r²SCAN+rVV10, with Bader's analysis of the density", "program": "our DFT code", "known_error": "In our tests on over 100 crystals, our DFT code's and VASP's mean charges of an element differed by 0.01 e in the median, and by about 0.3 e at most, in perchlorates, where our DFT code's match a calculation with all the electrons."}, "notes": ["Sites are numbered by element in the order of the structure's list, and are given only where an element's atoms differ by 0.05 e or more.", "A Bader charge is not an oxidation state: in a salt it's usually smaller, and in an alloy it also counts how the atoms share the space.", "Our own script averages the atoms' charges, and gives any maximum of the density on a bond between two like atoms of a non-metal or metalloid to those atoms.", "The remaining notes are on the crystal's structure and ground state.", "Without a U, the gap in r²SCAN+rVV10 of a compound with moments on an open d shell can be several times too narrow.", "r²SCAN+rVV10 can choose the wrong magnetic order, or give one to a crystal that really has none."], "caution": "The crystal's structure or ground state is in some doubt; see the notes after the results.", "structure": {"cell": {"a": 7.763, "b": 9.813, "c": 10.168, "alpha": 115.2, "beta": 90.61, "gamma": 95.24}, "sites": [["N", "2i", 0.0724, 0.033, 0.2123], ["N", "2i", 0.1773, 0.9941, 0.394], ["N", "2i", 0.2362, 0.9199, 0.9133], ["N", "2i", 0.4273, 0.7667, 0.7919], ["H", "2i", 0.0172, 0.4516, 0.7614], ["H", "2i", 0.0442, 0.2693, 0.3366], ["H", "2i", 0.085, 0.3233, 0.1281], ["H", "2i", 0.1391, 0.2552, 0.9678], ["H", "2i", 0.1427, 0.8146, 0.1797], ["H", "2i", 0.1819, 0.5525, 0.2303], ["H", "2i", 0.1774, 0.2185, 0.5644], ["H", "2i", 0.2128, 0.6872, 0.879], ["H", "2i", 0.197, 0.8004, 0.4241], ["H", "2i", 0.2251, 0.9714, 0.5843], ["H", "2i", 0.3161, 0.5454, 0.0433], ["H", "2i", 0.3203, 0.5573, 0.524], ["H", "2i", 0.3575, 0.1175, 0.8968], ["H", "2i", 0.3571, 0.352, 0.2682], ["H", "2i", 0.4035, 0.0763, 0.2535], ["H", "2i", 0.4655, 0.6312, 0.1592], ["H", "2i", 0.4507, 0.5428, 0.7442], ["H", "2i", 0.4815, 0.8786, 0.3422], ["H", "2i", 0.5128, 0.6606, 0.5124], ["H", "2i", 0.4981, 0.8431, 0.4963], ["Co", "1a", 0, 0, 0], ["C", "2i", 0.0847, 0.1669, 0.3364], ["C", "2i", 0.1294, 0.9313, 0.2507], ["C", "2i", 0.1505, 0.1446, 0.4502], ["C", "2i", 0.2572, 0.917, 0.4704], ["C", "2i", 0.2807, 0.7804, 0.8647], ["C", "2i", 0.3601, 0.999, 0.8697], ["C", "2i", 0.4525, 0.9217, 0.4572], ["C", "2i", 0.4612, 0.5729, 0.5451], ["C", "2i", 0.4791, 0.905, 0.7942], ["C", "2i", 0.503, 0.6269, 0.7074], ["O", "2i", 0.0819, 0.5057, 0.2605], ["O", "2i", 0.0995, 0.2263, 0.0441], ["O", "2i", 0.34, 0.622, 0.1436], ["Cl", "2i", 0.243, 0.3645, 0.8322]], "relaxed_in": "r²SCAN+rVV10", "starting_structure": "a measured one from the Crystallography Open Database"}, "values": {"mean_charges_e": {"N": -1.32, "H": 0.23, "Co": 1.4, "C": 0.44, "O": -1.25, "Cl": -0.77}, "charges_of_unlike_sites_e": {"H1": 0.6, "H2": 0.1, "H3": 0.64, "H4": 0.61, "H5": 0.15, "H6": 0.63, "H7": 0.15, "H8": 0.12, "H9": 0.06, "H10": 0.06, "H11": 0.6, "H12": 0.02, "H13": 0.1, "H14": 0.06, "H15": 0.11, "H16": 0.6, "H17": 0.07, "H18": 0.02, "H19": 0.0, "H20": 0.01, "C1": 0.42, "C2": 1.05, "C3": 0.33, "C4": 0.35, "C5": 1.06, "C6": 0.44, "C7": 0.02, "C8": 0.03, "C9": 0.36, "C10": 0.35}, "mean_basin_volumes_Å3": {"N": 12.0, "H": 5.0, "Co": 9.4, "C": 9.2, "O": 19.5, "Cl": 34.7}}, "ground_state": {"method": "r²SCAN+rVV10", "program": "our DFT code", "energy_above_hull_meV_per_atom": 134, "magnetic_order": "ferromagnetic", "kind_of_order_is_decided_in_this_method": false}, "notes_on_the_results": {"notes": ["The basins leave out 3% of the cell, where the density is under 0.001 electrons per bohr³.", "The remaining notes are on the crystal's structure and ground state.", "Its volume ends 5% smaller than in the measured structure from which it began. The calculation leaves out thermal and zero-point expansion.", "The magnetic order is undecided, since the lowest states are too close to rank with confidence. The spins lie 7.8 Å or more apart and hardly couple, so they would be paramagnetic at all but the lowest temperatures."]}, "run_times": {"this_property": ["Our DFT code, r²SCAN+rVV10 single point with Bader charges (77 atoms, 64 k-points, spin-polarised): 4.4 min on 16 vCPUs (AMD EPYC)."]}}